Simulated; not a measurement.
{"formula": "Na4Y3ScS8", "space_group": "R-3m", "property": "Bader charges", "method": {"name": "r²SCAN, with Bader's analysis of the density", "program": "our DFT code", "known_error": "In our tests on over 100 crystals, our DFT code's and VASP's mean charges of an element differed by 0.01 e in the median, and by about 0.3 e at most, in perchlorates, where our DFT code's match a calculation with all the electrons."}, "notes": ["A Bader charge is not an oxidation state: in a salt it's usually smaller, and in an alloy it also counts how the atoms share the space.", "Our own script averages the atoms' charges, and gives any maximum of the density on a bond between two like atoms of a non-metal or metalloid to those atoms.", "The remaining notes are on the crystal's structure and ground state.", "The gap in r²SCAN is typically 20 to 30% too narrow, by our tests."], "structure": {"cell": {"a": 7.849, "c": 19.829}, "sites": [["Na", "3a", 0, 0, 0], ["Na", "9e", 0.5, 0, 0], ["Y", "9d", 0.5, 0, 0.5], ["Sc", "3b", 0, 0, 0.5], ["S", "6c", 0, 0, 0.2434], ["S", "18h", 0.1611, 0.8389, 0.5746]], "relaxed_in": "r²SCAN", "starting_structure": "a calculated one from the Alexandria database"}, "values": {"mean_charges_e": {"Na": 0.87, "Y": 2.03, "Sc": 1.91, "S": -1.43}, "mean_basin_volumes_Å3": {"Na": 9.3, "Y": 14.2, "Sc": 10.5, "S": 32.8}}, "ground_state": {"method": "r²SCAN", "program": "our DFT code", "energy_above_hull_meV_per_atom": 9, "magnetic_order": "none"}, "run_times": {"this_property": ["Our DFT code, r²SCAN single point with Bader charges (16 atoms, 5×5×5 k-mesh): 10 s on 4 vCPUs (AMD EPYC)."]}}